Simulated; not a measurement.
{"formula": "Ca5MnP4", "space_group": "Cm", "property": "electric field gradients and quadrupole couplings", "method": {"name": "r²SCAN", "program": "dft", "known_error": "In our tests on 74 crystals, none a known magnet or with a U, 83 quadrupole couplings lay typically 10% from the measured ones, but small ones can be far off, and in four salts with nearly degenerate d orbitals Fe's Mössbauer splittings were mostly 1.6 to 3 times too large."}, "notes": ["The gradients are for atoms at rest. Vzz is the tensor's principal value of largest size. A coupling is the size of eQVzz/h, for the isotope's tabulated quadrupole moment Q (Stone, IAEA, INDC(NDS)-0833, 2021). A site's number counts its element's sites in the structure's order.", "The gradients are those of the magnetic state, whose order, uneven filling of the orbitals or slight distortion can give a site a gradient or an asymmetry that the structure's symmetry forbids. Where it makes a site's atoms differ, the largest is given. An NQR line leaves out the hyperfine field of that order, which would split it.", "The remaining notes are on the crystal's structure and ground state.", "r²SCAN can choose the wrong magnetic order, or give one to a crystal that really has none."], "caution": "The crystal's structure or ground state is in some doubt; see the notes after the results.", "values": {"sites": {"Ca1": {"Vzz_1e21_V_per_m2": 3.82, "asymmetry": 0.05, "isotope": "43Ca", "quadrupole_coupling_size_MHz": 3.77, "highest_NQR_line_MHz": 0.807}, "Ca2": {"Vzz_1e21_V_per_m2": 3.07, "asymmetry": 0.16, "isotope": "43Ca", "quadrupole_coupling_size_MHz": 3.03, "highest_NQR_line_MHz": 0.648}, "Ca3": {"Vzz_1e21_V_per_m2": 2.56, "asymmetry": 0.15, "isotope": "43Ca", "quadrupole_coupling_size_MHz": 2.53, "highest_NQR_line_MHz": 0.541}, "Ca4": {"Vzz_1e21_V_per_m2": -3.63, "asymmetry": 0.37, "isotope": "43Ca", "quadrupole_coupling_size_MHz": 3.59, "highest_NQR_line_MHz": 0.758}, "Ca5": {"Vzz_1e21_V_per_m2": 2.28, "asymmetry": 0.42, "isotope": "43Ca", "quadrupole_coupling_size_MHz": 2.25, "highest_NQR_line_MHz": 0.472}, "Mn": {"Vzz_1e21_V_per_m2": 1.2, "asymmetry": 0.12, "Vzz_axis": "at 84° to its shortest bond (to P)", "isotope": "55Mn", "quadrupole_coupling_size_MHz": 9.6, "highest_NQR_line_MHz": 2.87}, "P1": {"Vzz_1e21_V_per_m2": -2.13, "asymmetry": 0.72}, "P2": {"Vzz_1e21_V_per_m2": -0.75, "asymmetry": 0.74}, "P3": {"Vzz_1e21_V_per_m2": 2.28, "asymmetry": 0.58}, "P4": {"Vzz_1e21_V_per_m2": -3.08, "asymmetry": 0.34}}}, "structure": {"cell": {"a": 16.549, "b": 4.073, "c": 7.19, "beta": 91.89}, "sites": [["Ca", "2a", 0, 0, 0], ["Ca", "2a", 0.0644, 0, 0.4855], ["Ca", "2a", 0.2062, 0, 0.943], ["Ca", "2a", 0.387, 0, 0.6375], ["Ca", "2a", 0.8401, 0, 0.2471], ["Mn", "2a", 0.7167, 0, 0.5913], ["P", "2a", 0.2317, 0, 0.3942], ["P", "2a", 0.467, 0, 0.2864], ["P", "2a", 0.5892, 0, 0.7851], ["P", "2a", 0.8244, 0, 0.8499]], "relaxed_in": "r²SCAN", "starting_structure": "a calculated one from the Open Quantum Materials Database"}, "ground_state": {"method": "r²SCAN", "program": "dft", "energy_above_hull_meV_per_atom": 39, "magnetic_order": "antiferromagnetic"}, "notes_on_the_results": {"notes": ["By Löwdin's projections, Mn's d orbitals hold 5.43 electrons, and dxy + dx²−y² − (dxz + dyz)/2 − dz² is +0.03, with z along the axis of Vzz. These counts move charge from anions to cations, so they compare only between sites with like neighbours, and to about 0.03 electron. A positive imbalance makes Vzz more positive, but uneven p orbitals, which aren't counted, often outweigh it.", "The remaining notes are on the crystal's structure and ground state.", "Without a U, the gap in r²SCAN of a compound with moments on an open d shell can be several times too narrow."]}, "run_times": {"this_property": ["r²SCAN single point with electric field gradients (20 atoms, 90 k-points, spin-polarised): 35 s on 16 vCPUs (AMD EPYC).", "r²SCAN single point (20 atoms, 90 k-points, spin-polarised): 56 s on 16 vCPUs (AMD EPYC).", "Together these used 24 vCPU-minutes."]}}